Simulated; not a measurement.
{"formula": "SiTe", "space_group": "Cmc2_1", "property": "Seebeck coefficient against doping and temperature", "of": {"carriers": "holes"}, "method": {"name": "Boltzmann equation at a constant relaxation time, on r²SCAN's bands with spin–orbit coupling and without rVV10", "program": "The DFT code and BoltzTraP2 26.3.1", "known_error": "In our tests on 18 doped crystals with gaps under 1 eV in r²SCAN, it missed 76 measured coefficients by 24 μV/K in the median, and nine in ten by under 100."}, "notes": ["BoltzTraP2 interpolated the bands from 634 k-points that symmetry leaves distinct, and misses further points near the edges by about 1 meV.", "The undoped values hang on the gap, and the coefficient above all on the assumption that electrons and holes have the same relaxation time. At 300 K they hold only for a perfect crystal, since a real one's defects can outnumber so few carriers. At 300 K the coefficient can be tens of μV/K off, since the sums count no state over 18 kT from the Fermi level.", "Each mass is that of one parabolic band with as many holes and the same conductivity or Seebeck coefficient. Those are of the holes alone, and count the undoped crystal's own among them.", "The values without an axis are for grains of all orientations side by side.", "While one sign of carrier conducts, the coefficient depends on how the relaxation time changes with energy, and not on its length. The second set of values has scattering in proportion to the density of states, which in doped crystals missed measurements by more, nearly always falling short, and sometimes had the wrong sign.", "The highest power factor is sought among the dopings of 10¹⁷ to 10²¹ per cm³ that give the coefficient the carriers' own sign, and leave the Fermi level within 0.5 eV of the gap.", "Doping only moves the Fermi level in the static crystal's bands, which is crude at 10²¹ per cm³. Phonon drag and polarons are left out, and whether the crystal can be so doped or so heated isn't calculated.", "The remaining notes are on the crystal's structure and ground state.", "Without spin–orbit coupling, a narrow gap in r²SCAN+rVV10 of a compound of Sb, Te, Hg or Tl can be too wide as well as too narrow."], "caution": "Some of these results are doubtful; see the notes after them.", "structure": {"cell": {"a": 3.839, "b": 14.69, "c": 4.066}, "sites": [["Si", "4a", 0, 0.0414, 0], ["Te", "4a", 0, 0.3496, 0.3936]], "relaxed_in": "r²SCAN+rVV10", "starting_structure": "a calculated one from the Alexandria database"}, "values": {"net_doping_per_cm3": [1e+18, 1e+19, 1e+20, 1e+21], "seebeck_coefficient_microvolt_per_K": {"300 K": [563, 369, 199, 71], "600 K": [528, 483, 292, 119], "900 K": [-98, 325, 335, 151]}, "seebeck_coefficient_with_scattering_by_density_of_states_microvolt_per_K": {"300 K": [444, 251, 94, 55], "600 K": [60, 382, 209, 98], "900 K": [-346, -119, 265, 132]}, "seebeck_coefficient_by_axis_microvolt_per_K": {"a": {"300 K": [575, 382, 222, 83], "600 K": [408, 501, 311, 123], "900 K": [-244, 195, 343, 153]}, "b": {"300 K": [548, 356, 196, 72], "600 K": [508, 479, 289, 111], "900 K": [-98, 311, 324, 134]}, "c": {"300 K": [566, 372, 198, 68], "600 K": [553, 482, 290, 120], "900 K": [-57, 352, 337, 155]}}, "conductivity_over_relaxation_time_1e18_per_ohm_m_s": {"300 K": [0.05, 0.5, 4.6, 34], "600 K": [0.045, 0.39, 3.8, 32], "900 K": [0.37, 0.46, 3.4, 30]}, "conductivity_over_relaxation_time_by_axis_1e18_per_ohm_m_s": {"a": {"300 K": [0.013, 0.13, 1.2, 12], "600 K": [0.015, 0.12, 1.2, 11], "900 K": [0.2, 0.17, 1.1, 10]}, "b": {"300 K": [0.03, 0.29, 2.5, 19], "600 K": [0.026, 0.21, 2.1, 17], "900 K": [0.21, 0.25, 1.8, 16]}, "c": {"300 K": [0.11, 1.1, 10, 69], "600 K": [0.095, 0.83, 8.0, 67], "900 K": [0.71, 0.94, 7.2, 64]}}, "undoped_seebeck_coefficient_microvolt_per_K": {"300 K": -386, "600 K": -222, "900 K": -156}, "undoped_seebeck_coefficient_with_scattering_by_density_of_states_microvolt_per_K": {"300 K": -838, "600 K": -501, "900 K": -351}, "undoped_seebeck_coefficient_by_axis_microvolt_per_K": {"a": {"300 K": -782, "600 K": -406, "900 K": -282}, "b": {"300 K": -486, "600 K": -246, "900 K": -152}, "c": {"300 K": -236, "600 K": -160, "900 K": -120}}, "undoped_conductivity_over_relaxation_time_1e18_per_ohm_m_s": {"300 K": 2.7e-05, "600 K": 0.03, "900 K": 0.39}, "undoped_conductivity_over_relaxation_time_by_axis_1e18_per_ohm_m_s": {"a": {"300 K": 1.4e-05, "600 K": 0.017, "900 K": 0.22}, "b": {"300 K": 1.8e-05, "600 K": 0.019, "900 K": 0.22}, "c": {"300 K": 4.9e-05, "600 K": 0.056, "900 K": 0.74}}, "undoped_carriers_of_each_sign_per_cm3": {"300 K": 170000000000000.0, "600 K": 2.2e+17, "900 K": 3.2e+18}, "fermi_level_below_the_valence_band_top_eV": {"300 K": [-0.09, -0.03, 0.04, 0.15], "600 K": [-0.27, -0.15, -0.02, 0.14], "900 K": [-0.36, -0.28, -0.1, 0.12]}, "conductivity_mass_in_electron_masses": {"300 K": [0.56, 0.57, 0.62, 0.84], "600 K": [0.73, 0.73, 0.75, 0.88], "900 K": [0.83, 0.83, 0.84, 0.93]}, "seebeck_mass_in_electron_masses": {"300 K": [1.7, 1.8, 2.1, 2.4], "600 K": [2.2, 2.2, 2.2, 2.2], "900 K": [2.1, 2.1, 2.1, 2.1]}, "highest_power_factor_over_relaxation_time_1e10_W_per_m_K2_s": {"300 K": 22, "600 K": 49, "900 K": 70}, "doping_at_that_power_factor_per_cm3": {"300 K": 3e+20, "600 K": 6e+20, "900 K": 8e+20}, "seebeck_coefficient_at_that_power_factor_microvolt_per_K": {"300 K": 128, "600 K": 160, "900 K": 169}, "gap_of_these_bands_eV": 0.6}, "ground_state": {"method": "r²SCAN+rVV10", "program": "dft", "energy_above_hull_meV_per_atom": 58, "magnetic_order": "none"}, "notes_on_the_results": {"notes": ["The undoped crystal's own electrons and holes change the coefficient by 10 μV/K or more up to 10¹⁸ per cm³ at 600 K and up to 10¹⁹ at 900 K, and the second set's often at heavier doping and lower temperature too. Those values, of which some even have their sign reversed, hang on the gap, and on giving electrons and holes the same relaxation time. r²SCAN usually makes a gap too narrow. HSE06 gives these bands a gap of 0.91 eV.", "The bands have a gap of 0.60 eV, against a gap of 0.67 eV without spin–orbit coupling.", "Within 0.3 eV of their top, the valence bands have maxima at a point near k = (0, 0.73, 0.1) (4 valleys, in one spin–orbit branch), at a point near k = (0.43, 0.01, 0) (2 valleys, in one spin–orbit branch, 0.07 eV lower) and at a point near k = (0.46, 0, 0) (2 valleys, in one spin–orbit branch, 0.10 eV lower). Here k is in the reciprocal axes of the conventional cell. Valleys with a barrier of under 15 meV between them count as one. Where the coupling parts the spins, a valley that is named for a point may lie beside it.", "The remaining notes are on the crystal's structure and ground state.", "The crystal's relaxation began in space group P2_1 with 4 atoms in the primitive cell, and ended within 0.03 Å of the higher symmetry of space group Cmc2_1."]}, "run_times": {"this_property": ["r²SCAN single point, 2 runs (4 atoms): 5 s (72 k-points) and 8 s (336 k-points) on 4 vCPUs (Intel Xeon).", "r²SCAN single point with band energies, 2 runs (4 atoms, 216 k-points): 8 s (bands at 51 k-points) and 16 s (bands at 203 k-points) on 4 vCPUs.", "r²SCAN+SOC single point with band energies, 4 runs (4 atoms, 189 k-points): from 10 s (bands at 68 k-points) to 14 s (bands at 264 k-points) on 16 vCPUs (AMD EPYC), summing to 48 s.", "BoltzTraP2, band interpolation and Boltzmann transport (4 atoms, 10 bands, 634 irreducible k-points): 33 s on 4 vCPUs (AMD EPYC).", "BoltzTraP2, band interpolation and search for valleys (4 atoms, 10 bands, 634 irreducible k-points): 26 s on 4 vCPUs (AMD EPYC).", "Together these used 19 vCPU-minutes."]}}